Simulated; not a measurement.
{"formula": "Bi4V2O11", "space_group": "Cm", "property": "refractive index and optical absorption", "method": {"name": "r²SCAN by independent particles, moved to HSE06's gap, without excitons, local fields, phonons or spin–orbit coupling", "program": "dft", "known_error": "In our tests on 54 crystals with direct gaps over 1.2 eV, it missed the refractive index measured below the gap by 3% on average, while Abbe numbers were about a quarter too high, and absorption near the edge was often only half the measured."}, "notes": ["If p, d or f levels of Bi form a band edge, spin–orbit coupling mixes them, which can brighten a weak or forbidden transition, though not one that parity forbids, and can shrink the spread between polarisations.", "The onsets share the error of HSE06's gap. In our tests on 25 oxides of early transition metals to which it gave 2 to 4 eV, HSE06 missed the measured gap, mostly an edge of absorption, by 0.4 eV on average, and was usually too wide.", "Coordinates of k are in the reciprocal axes of the conventional cell.", "The remaining notes are on the crystal's structure and ground state.", "With spin–orbit coupling a gap in r²SCAN is usually too narrow, so it needn't be nearer the real one than the gap without."], "caution": "Some of these results are doubtful; see the notes after them.", "structure": {"cell": {"a": 5.679, "b": 15.155, "c": 5.63, "beta": 92.2}, "sites": [["Bi", "4b", 0, 0.1612, 0], ["Bi", "4b", 0.0707, 0.3237, 0.4774], ["V", "2a", 0.0725, 0, 0.5127], ["V", "2a", 0.5022, 0, 0.9422], ["O", "2a", 0.2795, 0, 0.1187], ["O", "2a", 0.3732, 0, 0.6434], ["O", "2a", 0.9185, 0, 0.7547], ["O", "4b", 0.132, 0.3988, 0.9979], ["O", "4b", 0.3007, 0.2471, 0.2247], ["O", "4b", 0.3203, 0.2502, 0.7071], ["O", "4b", 0.4915, 0.4024, 0.3818]], "relaxed_in": "r²SCAN", "starting_structure": "a calculated one from the Materials Project"}, "values": {"refractive_index_at_long_wavelengths": 2.32, "electronic_permittivity": 5.4, "refractive_index_at_589_nm": 2.42, "refractive_index_at_589_nm_by_polarisation": {"at 16° from a": 2.4, "at 15° from c": 2.43, "at 3° from b": 2.43}, "birefringence_at_long_wavelengths": 0.033, "birefringence_at_589_nm": 0.037, "abbe_number": 19, "onset_of_direct_absorption_at_1_per_μm_eV": 3.79, "onset_above_band_gap_eV": 0.1, "onset_of_direct_absorption_at_10_per_μm_eV": 4.02, "direct_absorption_at_589_nm_per_μm": 0, "efficiency_of_an_ideal_solar_cell_0.5_μm_thick_by_direct_absorption_percent": 0.3}, "measured": ["Measured on Bi2VO5.5 (alloy): refractive index 2.42 (visible range, exact wavelength not stated; sol-gel film annealed at 650 C, spectroscopic ellipsometry)."], "ground_state": {"method": "r²SCAN", "program": "dft", "energy_above_hull_meV_per_atom": 17, "magnetic_order": "none"}, "notes_on_the_results": {"notes": ["Every transition is moved up by 0.85 eV, which makes the least direct gap 3.77 eV, as in HSE06. The band gap in HSE06 is 3.69 eV, and without phonons nothing is absorbed between the two.", "The transition across r²SCAN's least direct gap, at a point near k = (0, 0.17, 0), is weak: its Kane energy 2|p|²/m is 0.22 eV, as a mean over polarisations. The first transition at that point whose mean Kane energy is 1 eV or more lies 1.82 eV higher.", "Some polarisation reaches 1 per μm at 3.77 eV, and at 3.95 eV all of them do, a spread of 0.18 eV. The first polarisation lies along b and the last at 8° from a, 90° apart.", "Up to 11 eV, the mean ε₂, smoothed by 0.1 eV, has peaks of 8.5 at 7.2 eV and 8.3 at 8.6 eV.", "Spin–orbit coupling, which is left out, narrows the least direct gap by 0.25 eV, and may move the onsets by as much.", "The remaining notes are on the crystal's structure and ground state.", "The crystal's relaxation began in space group P1 with 17 atoms in the primitive cell, and ended within 0.03 Å of the higher symmetry of space group Cm.", "Started from a learned potential's guess instead, DFT relaxes the crystal into another form, with space group P-1 and 14.68 Å³ per atom, which is 6 meV per atom lower.", "Such an estimate is often off by about 10 meV per atom. The estimate rests on a structure that a learned potential relaxed, and DFT didn't.", "Another structure of this formula, one from the Materials Project in space group P2_1/c, lies 11 meV per atom below the crystal.", "Without spin–orbit coupling, a wide gap in r²SCAN of an oxide of Bi is typically within about 10% of the measured edge of absorption."]}, "run_times": {"this_property": ["HSE06 single point with band energies (17 atoms, 48 k-points, bands at 9 k-points): 43 s on 16 vCPUs (AMD EPYC).", "r²SCAN single point with independent-particle optics, 2 runs (17 atoms, 80 k-points): 21 s (1 k-point for the optics, 38 empty bands) and 5.6 min (62 empty bands, k·p interpolation between the k-points) on 16 vCPUs (AMD EPYC).", "Together these used 1.8 vCPU-hours."]}}